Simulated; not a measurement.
{"formula": "Pd2Si", "space_group": "P-62m", "property": "the elastic constants, and the bulk, shear and Young's moduli, in HSE06+D3", "method": {"name": "small strains in HSE06, starting from the crystal as relaxed in HSE06+D3", "program": "dft", "run_in": "HSE06+D3", "as_run": ["The DFT code strained the relaxed crystal in HSE06+D3. Its stresses are corrected for a coarse k-mesh by runs of r²SCAN+rVV10. r²SCAN has next to no gap there, so that correction is rough."], "in_general": "The crystal is relaxed in HSE06, with D3 dispersion if its ground state is in HSE06+D3 or has layers, chains or molecules, and strained slightly along each independent direction, in its magnetic order. Each cell's atoms are relaxed on a coarse k-mesh, and r²SCAN's change of stress on a fine one corrects for that, except in magnetic, correlated or nearly gapless insulators. The moduli are Hill's means at 0 K. The DFT code relaxes the crystal and each strained cell's atoms, and gives the stresses. Our own scripts combine them and fit the constants."}, "caution": "Some of these results are doubtful; see the notes after them.", "values": {"bulk_modulus_in_HSE06+D3_in_GPa": 224, "shear_modulus_in_HSE06+D3_in_GPa": 65, "Young's_modulus_in_HSE06+D3_in_GPa": 178}, "structure": {"cell": {"a": 6.371, "c": 3.426}, "sites": [["Pd", "3f", 0.3946, 0, 0], ["Pd", "3g", 0.7353, 0, 0.5], ["Si", "1a", 0, 0, 0], ["Si", "2d", "1/3", "2/3", 0.5]], "relaxed_in": "HSE06+D3", "starting_structure": "a measured one from the Crystallography Open Database"}, "notes_on_the_results": {"notes": ["The DFT code strained the relaxed crystal in HSE06+D3. Its stresses are corrected for a coarse k-mesh by runs of r²SCAN+rVV10. r²SCAN has next to no gap there, so that correction is rough.", "Elastic constants in GPa (atoms relaxed under strains of about 2%, x along a and y in the plane of a and b): C₁₁ = 300, C₁₂ = 198, C₁₃ = 204, C₃₃ = 233, C₄₄ = 133.", "A polycrystal, by Hill's mean: bulk modulus 224 GPa, shear modulus 65.3 GPa, Young's modulus 178 GPa, Poisson's ratio 0.37. The crystal is so anisotropic that the mean is only a rough guide, since Reuss's and Voigt's bounds put the shear modulus between 52.2 and 78.3 GPa.", "With 225 k-points on the coarse mesh in place of 128, the bulk and shear moduli are 225 and 70.2 GPa, and single strains' stiffnesses move by up to 29%.", "Held at the hybrid's lattice and not its own, and with its atoms relaxed, r²SCAN+rVV10 gives a bulk modulus of 248 GPa and a shear modulus of 67.9 GPa."], "on_the_method": {"caveats": ["With 225 k-points on the coarse mesh in place of 128, the bulk and shear moduli are 225 and 70.2 GPa, and single strains' stiffnesses move by up to 29%."]}}, "run_times": {"this_calculation": ["r²SCAN+rVV10 relaxation in a fixed cell for the elastic constants, 5 runs (9 atoms, 1,377 k-points): from 22 s (3 steps) to 2.0 min (5 steps) on 16 vCPUs (AMD EPYC), summing to 5.0 min.", "HSE06+D3 relaxation in a fixed cell for the elastic constants, 4 runs (9 atoms, 128 k-points): from 85 s to 7.4 min (both of those: 4 steps) on 16 vCPUs, summing to 17 min.", "r²SCAN+rVV10 single point for the elastic constants, 10 runs (9 atoms): from 12 s (225 k-points) to 40 s (1,377 k-points) on 4 vCPUs, summing to 4.1 min.", "r²SCAN+rVV10 single point for the elastic constants, 2 runs (9 atoms, 1,377 k-points): 25 to 39 s each on 16 vCPUs.", "HSE06+D3 single point for the elastic constants, 4 runs (9 atoms, 225 k-points): 41 s to 1.8 min each on 16 vCPUs (AMD EPYC), summing to 4.8 min.", "Together these used 7.8 vCPU-hours."]}}